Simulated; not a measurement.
{"formula": "Sc5Se7", "space_group": "C2/m", "property": "surface energy and work function", "of": {"face": "(0 0 1)", "terminations": ["Se, with Sc at 0.57 Å beneath it as cut", "Sc, with Se at 0.34 Å beneath it as cut"]}, "method": {"name": "r²SCAN on a slab", "program": "dft", "known_error": "In our r²SCAN tests, work functions were 0.2 eV too low on average and up to 0.7 (37 faces of 16 crystals), and five elements' mean surface energies within 21% of measurement; compounds' are untested."}, "notes": ["The surface stress is rough: in our test on one face of a metal, it went from 0.8 to 1.9 N/m with the mesh and the thickness.", "The cut breaks 16.9 Sc–Se (2.66 to 2.90 Å) bonds per nm², for the two new faces together.", "The slab's two sides differ, so its energy and stress are their means, and any pair of numbers is in the order of the terminations.", "The slab is bare and stoichiometric. A learned potential (PET-OMat) chose its cut and starting positions, from which r²SCAN relaxed it, with its middle held. A reconstruction may have been missed, and no other thickness was tried."], "caution": "Some of these results are doubtful; see the notes after them.", "structure": {"cell": {"a": 12.623, "b": 3.744, "c": 11.638, "beta": 104.1}, "sites": [["Sc", "2a", 0, 0, 0], ["Sc", "4i", 0.1131, 0, 0.4231], ["Sc", "4i", 0.3001, 0, 0.1843], ["Se", "2d", 0, 0.5, 0.5], ["Se", "4i", 0.0391, 0, 0.7853], ["Se", "4i", 0.2586, 0, 0.6456], ["Se", "4i", 0.3417, 0, 0.9498]], "relaxed_in": "r²SCAN", "starting_structure": "a calculated one from the Alexandria database", "slab": {"atoms": 12, "thickness_A": 11.3, "surface_cell": {"a": 3.74, "b": 6.58, "gamma": 106.5}}}, "values": {"mean_surface_energy_J_per_m2": 0.41, "work_function_eV": [4.46, 4.09], "mean_tensile_surface_stress_averaged_over_directions_N_per_m": -0.9, "outer_atoms_move_out_from_slab_middle_A": [{"Se": 0.25}, {"Sc": -1.15}]}, "ground_state": {"method": "r²SCAN", "program": "dft", "energy_above_hull_meV_per_atom": 67, "magnetic_order": "none"}, "notes_on_the_results": {"notes": ["Relaxing forms new Sc–Se bonds of 2.60 Å in place of severed ones.", "It moves Sc atoms by up to 1.3 Å, so the values are of a face that has rearranged, and may no longer end as it was cut.", "Another cut of this face gives 0.4 J/m², as the mean of its two sides."]}, "run_times": {"this_property": ["The learned potential PET-OMat, first guess at the structure, which DFT may not use (12 atoms): 12 s on 4 vCPUs (AMD EPYC).", "The learned potential PET-OMat, screening and relaxations of candidate slabs, 3 runs (at most 112 atoms): from 70 s (1 face) to 7.2 min (15 faces) on 16 vCPUs (AMD EPYC), summing to 10 min.", "r²SCAN relaxation in a fixed cell, 4 runs (cell with vacuum): from 43 s (12 atoms, 60 k-points, 5 steps) to 2.5 min (72 atoms, 12 k-points, 5 steps) on 16 vCPUs (Intel Xeon), summing to 5.3 min.", "r²SCAN single point, 5 runs: from 55 s (12 atoms, 135 k-points, cell with vacuum) to 2.8 min (72 atoms, 25 k-points, cell with vacuum) on 16 vCPUs (Intel Xeon), summing to 7.8 min.", "r²SCAN single point (12 atoms, 810 k-points): 32 s on 16 vCPUs (AMD EPYC).", "r²SCAN single point (12 atoms, 810 k-points): 2.3 min on 4 vCPUs (Intel Xeon 6975P-C).", "Together these used 6.6 vCPU-hours.", "These runs were for 4 cuts of its faces together."]}}